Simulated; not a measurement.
{"formula": "Rb3Ag2NiF9", "space_group": "P-3m1", "property": "band gap", "method": {"name": "HSE06, without phonons or spin–orbit coupling", "program": "The DFT code, with its own PAW data", "known_error": "In our tests on 44 magnetic insulators of 3d metals, HSE06 missed the measured gap, mostly an edge of absorption, by 0.7 eV on average, and was usually too wide."}, "notes": ["HSE06 can hold up moments and open a false gap in a compound that is really a metal, as many with one d electron or a mixed valence are.", "The remaining notes are on the crystal's structure and ground state.", "r²SCAN+U can choose the wrong magnetic order, or give one to a crystal that really has none."], "caution": "The crystal's structure or ground state is in some doubt; see the notes after the results.", "values": {"band_gap_eV": 0.31, "gap_type": null, "least_direct_gap_eV": null, "sizes_of_the_largest_moments_within_atomic_spheres_μB": {"Ni": 1.71, "Ag": 0.61, "F": 0.15}}, "structure": {"cell": {"a": 6.02, "c": 7.382}, "sites": [["Rb", "1a", 0, 0, 0], ["Rb", "2d", "1/3", "2/3", 0.3336], ["Ag", "2d", "1/3", "2/3", 0.8222], ["Ni", "1b", 0, 0, 0.5], ["F", "3e", 0.5, 0, 0], ["F", "6i", 0.1559, 0.8441, 0.6543]], "relaxed_in": "r²SCAN+U (U = 2.4 eV on Ni)", "starting_structure": "a calculated one from the Alexandria database"}, "ground_state": {"method": "r²SCAN+U", "program": "dft", "energy_above_hull_meV_per_atom": 6, "band_gap_eV": 0.0, "magnetic_order": "ferrimagnetic"}, "notes_on_the_results": {"notes": ["The band edges were sought over the whole zone, but the least direct gap wasn't.", "HSE06's state is the lowest that the DFT code found in a search among other orbitals, spin states and valences, in the ground state's cell and magnetic order.", "It lies 2.7 meV per atom below the state that HSE06 reaches without a search, which has no gap.", "Its electrons have less symmetry than the structure, which wasn't relaxed in that state.", "A distortion would probably widen the gap.", "The search can miss a lower state, and doesn't try orders of the charges or orbitals that need a larger cell.", "The gap is from a k-mesh of 100 points, and is 2% narrower on one of 294.", "The remaining notes are on the crystal's structure and ground state.", "The ground state's Fermi level lies about 1.0 eV below a gap of about 3.0 eV, with 2 holes between them for every 15 atoms.", "The crystal comes out as a metal with its U, which suits insulators: a U favours moments, and an order of charges or orbitals that would open a gap can be missed."]}, "run_times": {"this_property": ["HSE06 single point (15 atoms, 100 k-points, spin-polarised): 53 s on 16 vCPUs (Intel Xeon).", "HSE06 search for a lower state of the electrons (15 atoms, 100 k-points, spin-polarised): 14 min on 16 vCPUs (Intel Xeon).", "HSE06 single point with a search for the band edges (15 atoms, 100 k-points, spin-polarised): 3.1 min on 16 vCPUs (Intel Xeon).", "HSE06 single point with a search for the band edges, on a denser k-mesh (15 atoms, 294 k-points, spin-polarised): 7.3 min on 16 vCPUs (Intel Xeon).", "Together these used 6.8 vCPU-hours."]}}